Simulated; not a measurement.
{"formula": "AuIn5S8", "space_group": "F-43m", "property": "Raman spectrum", "method": {"name": "harmonic modes at Γ, from force constants, Born charges and Raman tensors by perturbation theory in r²SCAN, with Placzek's formula for a powder's areas at 532 nm and 300 K, off resonance", "program": "The DFT code, with our own scripts for the modes, their symmetries and their areas", "known_error": "In our tests on 40 insulators, half of 110 measured Raman lines were met within 1.4%, and nine in ten within 7%."}, "notes": ["Strongest means of largest area. Widths aren't calculated, and a narrow line may stand taller.", "Only a few kinds of bond are examined in naming a mode's motion, so it may also stretch others.", "Polar modes are given at their transverse frequencies, with only the Raman area that is scattered within about 15 cm⁻¹ of those. Their longitudinal and oblique waves scatter at other frequencies, and are left out of the lines, the total and the shares.", "Stability away from Γ wasn't calculated.", "The values leave out spin–orbit coupling.", "The remaining notes are on the crystal's structure and ground state.", "The ground state's two gaps alone don't show whether spin–orbit coupling has inverted the bands."], "caution": "Some of these results are doubtful; see the notes after them.", "structure": {"cell": {"a": 10.857}, "sites": [["Au", "4a", 0, 0, 0], ["In", "4c", 0.25, 0.25, 0.25], ["In", "16e", 0.6305, 0.6305, 0.6305], ["S", "16e", 0.3838, 0.3838, 0.3838], ["S", "16e", 0.8684, 0.8684, 0.8684]], "relaxed_in": "r²SCAN", "starting_structure": "a calculated one from the Alexandria database"}, "values": {"lines_allowed_by_symmetry": 13, "strongest_line_cm-1": null, "strongest_line_percent_of_area": null, "strongest_line_efficiency_1e-9_per_cm_per_sr": null, "total_efficiency_1e-9_per_cm_per_sr": null, "lines": [{"frequency_cm-1": 38, "symmetry": "T2", "area_percent_of_strongest": null, "kinetic_energy_and_motion": "Au 73%, In 18%"}, {"frequency_cm-1": 81, "symmetry": "E", "area_percent_of_strongest": null, "kinetic_energy_and_motion": "In 93%"}, {"frequency_cm-1": 86, "symmetry": "T2", "area_percent_of_strongest": null, "kinetic_energy_and_motion": "In 84%"}, {"frequency_cm-1": 155, "symmetry": "T2", "area_percent_of_strongest": null, "kinetic_energy_and_motion": "In 81%, S 15%"}, {"frequency_cm-1": 186, "symmetry": "A1", "area_percent_of_strongest": null, "kinetic_energy_and_motion": "In 97%"}, {"frequency_cm-1": 187, "symmetry": "E", "area_percent_of_strongest": null, "kinetic_energy_and_motion": "S 99%"}, {"frequency_cm-1": 208, "symmetry": "T2", "area_percent_of_strongest": null, "kinetic_energy_and_motion": "S 70%, In 30%; stretches In–S"}, {"frequency_cm-1": 247, "symmetry": "T2", "area_percent_of_strongest": null, "kinetic_energy_and_motion": "S 86%; stretches In–S"}, {"frequency_cm-1": 279, "symmetry": "E", "area_percent_of_strongest": null, "kinetic_energy_and_motion": "S 93%; stretches In–S"}, {"frequency_cm-1": 284, "symmetry": "T2", "area_percent_of_strongest": null, "kinetic_energy_and_motion": "S 92%; stretches In–S"}, {"frequency_cm-1": 313, "symmetry": "T2", "area_percent_of_strongest": null, "kinetic_energy_and_motion": "S 92%; stretches In–S and Au–S"}, {"frequency_cm-1": 343, "symmetry": "A1", "area_percent_of_strongest": null, "kinetic_energy_and_motion": "S 99%; stretches In–S"}, {"frequency_cm-1": 368, "symmetry": "A1", "area_percent_of_strongest": null, "kinetic_energy_and_motion": "S 98%; stretches In–S and Au–S"}], "optical_modes_by_where_symmetry_allows_them": {"Raman": "3A1 + 3E", "Raman and infrared": "7T2", "neither Raman nor infrared": "3T1"}, "mean_electronic_permittivity": null}, "ground_state": {"method": "r²SCAN", "program": "dft", "energy_above_hull_meV_per_atom": 22, "magnetic_order": "none"}, "notes_on_the_results": {"notes": ["In r²SCAN the crystal has almost no gap, so any laser would be in resonance.", "In r²SCAN the least direct gap is only 0.28 eV, under our limit of 0.3 eV, below which the response to a field may not be converged.", "In r²SCAN the least direct gap is only 0.28 eV, under our limit of 0.7 eV, below which a response of third order depends strongly on the gap, and may not be converged. So the lines' areas, the permittivity and any longitudinal frequency are unsettled, and nothing that rests on them counts as a value.", "Its lines under 50 cm⁻¹ aren't counted among the strongest, in the shares or in the efficiencies. They lie close to the laser's own line, and their areas go nearly as the inverse square of an unsure frequency. As calculated, and in percent of the strongest line above 50 cm⁻¹, the area is 73 at 38 cm⁻¹.", "By the unsettled areas, the line of largest area above 50 cm⁻¹, at 186 cm⁻¹ and of symmetry A1, has an efficiency of 17167 × 10⁻⁹ per cm and steradian, and 36% of the area of all the transverse lines above 50 cm⁻¹. Together, they have 47233 × 10⁻⁹ per cm and steradian.", "The line at 368 cm⁻¹ is 87% as strong as the strongest, so a small error could make them change places.", "In the vibration at 186 cm⁻¹, with the largest move of an atom taken as 0.1 Å, the first-order changes of length include +0.03 Å for Au–S (2.47 Å long) and −0.05 to +0.04 Å for In–S (2.52 to 2.69 Å long, and changing most at 2.69).", "For the three strongest lines above 50 cm⁻¹ by the unsettled areas, the sites with at least 15% of the kinetic energy are: In2 (97%) in the A1 line at 186 cm⁻¹; S2 (98%) in the A1 line at 368 cm⁻¹; S1 (99%) in the A1 line at 343 cm⁻¹. An element's sites are numbered in the structure's order.", "With a least direct gap of only 0.28 eV in r²SCAN, the Raman strengths are rough, and in our test a gap of 1.2 eV gave ZnO the wrong strongest line. They grow fast as a gap narrows, so any error in the gap shows in them, and a laser of 2.33 eV that is near the real gap, or above it, gives other strengths, by resonance.", "The remaining notes are on the crystal's structure and ground state.", "In r²SCAN, a gap as narrow as this crystal's is often half the real one, or less."]}, "run_times": {"this_property": ["r²SCAN DFPT Γ-point phonons with their ground state, 2 runs (14 atoms): 57 s (5×5×5 k-mesh) and 5.2 min (8×8×8 k-mesh) on 16 vCPUs (Intel Xeon).", "r²SCAN DFPT Γ-point phonons, permittivity and Born charges with their ground state (14 atoms, 5×5×5 k-mesh, further k-points of its own for the field's response): 1.9 min on 16 vCPUs (Intel Xeon).", "r²SCAN DFPT Raman tensors and χ⁽²⁾ with their ground state (14 atoms, 3×3×3 k-mesh, 6×6×6 k-mesh for the density and further k-points of its own for the field's response): 11 min on 16 vCPUs (Intel Xeon).", "Together these used 5.1 vCPU-hours."]}}